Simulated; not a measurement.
{"formula": "C2H20CuLi2N6O22P6", "space_group": "P-1", "property": "magnetic ground state among collinear orders", "method": {"name": "r²SCAN+rVV10", "program": "dft", "known_error": "On insulators without a U in our tests, it told rightly whether a magnet has a net moment or is an antiferromagnet in 124 of 135, missed measured ordered moments by 0.4 μB on average, and gave an order to 9 of 22 that really have none. Its competing phases and elements may have used one too. Put on one zero, their energies agreed within 0.13 meV per atom in nine of ten, but about one magnetic run in fifty ended in another state."}, "notes": ["The moments are spins alone, and a site's is that within a sphere whose radius is about 0.4 of its atom's shortest bond.", "A label such as O2 counts that element's sites, in the structure's order.", "r²SCAN binds monovalent Cu in oxides too weakly against divalent Cu and the metal, by about 0.1 eV for each Cu atom in our test against measurement. So it makes Cu₂O unstable against CuO and Cu, though the real one is stable.", "Without a U, the gap in r²SCAN+rVV10 of a compound with moments on an open d shell can be several times too narrow."], "caution": "Some of these results are doubtful; see the notes after them.", "structure": {"cell": {"a": 7.379, "b": 9.23, "c": 9.345, "alpha": 85.72, "beta": 71.87, "gamma": 71.29}, "sites": [["Li", "2i", 0.3213, 0.4436, 0.353], ["Cu", "1a", 0, 0, 0], ["C", "2i", 0.2558, 1.0033, 0.4558], ["P", "2i", 0.0721, 0.4868, 0.7115], ["P", "2i", 0.1757, 0.7066, 0.158], ["P", "2i", 0.2322, 0.6771, 0.8444], ["O", "2i", 0.0265, 0.338, 0.7973], ["O", "2i", 0.0461, 0.8128, 0.8799], ["O", "2i", 0.1171, 0.8771, 0.1453], ["O", "2i", 0.1228, 0.3906, 0.2776], ["O", "2i", 0.1751, 0.5282, 0.8237], ["O", "2i", 0.222, 0.4343, 0.5629], ["O", "2i", 0.2965, 0.6263, 0.9948], ["O", "2i", 0.3004, 0.6392, 0.2586], ["O", "2i", 0.3212, 0.0126, 0.8621], ["O", "2i", 0.3855, 0.2295, 0.0088], ["O", "2i", 0.4118, 0.6858, 0.7208], ["N", "2i", 0.2036, 0.0659, 0.3357], ["N", "2i", 0.2636, 0.0916, 0.5586], ["N", "2i", 0.3018, 0.8529, 0.4725], ["H", "2i", 0.1535, 0.1813, 0.3286], ["H", "2i", 0.1768, 0.0024, 0.2651], ["H", "2i", 0.2412, 0.2049, 0.5427], ["H", "2i", 0.2964, 0.0482, 0.6542], ["H", "2i", 0.3004, 0.7838, 0.3935], ["H", "2i", 0.2792, 0.287, 0.0954], ["H", "2i", 0.3317, 0.098, 0.9126], ["H", "2i", 0.3495, 0.803, 0.5606], ["H", "2i", 0.4229, 0.9242, 0.8835], ["H", "2i", 0.4219, 0.3065, 0.9404]], "relaxed_in": "r²SCAN+rVV10", "starting_structure": "a measured one from the Crystallography Open Database"}, "values": {"magnetic_order": "ferromagnetic", "kind_of_order_is_decided_in_this_method": false, "net_moment_μB_per_formula_unit": 1.0, "magnetisation_T": 0.02, "site_moments_μB": {"Cu": 0.75, "O2": 0.04, "O3": 0.04}}, "ground_state": {"method": "r²SCAN+rVV10", "program": "dft", "energy_above_hull_meV_per_atom": 39}, "notes_on_the_results": {"notes": ["The magnetic order is undecided, since the lowest states are too close to rank with confidence. One of them has opposed spins and no net moment, and the values are for another. The spins lie 7.4 Å or more apart and hardly couple, so they would be paramagnetic at all but the lowest temperatures.", "This is the lowest state found from nine collinear starts. With the full k-points, and relaxed only where that promised a gain, the best other state, in which the share of Cu–Cu pairs that are opposed is none at 7.38 Å, all at 9.23 Å and none at 9.34 Å, lies within 0.1 meV per Cu of it."]}}